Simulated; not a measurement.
{"formula": "Sc3InAl2", "space_group": "P4/mmm", "property": "electric field gradients and quadrupole couplings", "method": {"name": "r²SCAN", "program": "dft", "known_error": "In our tests on 74 crystals, none a known magnet or with a U, 83 quadrupole couplings lay typically 10% from the measured ones, but small ones can be far off, and in four salts with nearly degenerate d orbitals Fe's Mössbauer splittings were mostly 1.6 to 3 times too large."}, "notes": ["The gradients are for atoms at rest. Vzz is the tensor's principal value of largest size. A coupling is the size of eQVzz/h, for the isotope's tabulated quadrupole moment Q (Stone, IAEA, INDC(NDS)-0833, 2021). A site's number counts its element's sites in the structure's order.", "Spin–orbit coupling is left out, which can move the gradients at and beside In. In our tests it moved some heavy elements' by next to nothing, and Bi's in Bi₂Se₃ by over half.", "The gradients are those of the magnetic state, whose order, uneven filling of the orbitals or slight distortion can give a site a gradient or an asymmetry that the structure's symmetry forbids. Where it makes a site's atoms differ, the largest is given. An NQR line leaves out the hyperfine field of that order, which would split it."], "caution": "Some of these results are doubtful; see the notes after them.", "values": {"sites": {"Sc1": {"Vzz_1e21_V_per_m2": 0.07, "asymmetry": 0.0, "isotope": "45Sc", "quadrupole_coupling_size_MHz": 0.379, "highest_NQR_line_MHz": 0.081}, "Sc2": {"Vzz_1e21_V_per_m2": 0.58, "asymmetry": 0.0, "isotope": "45Sc", "quadrupole_coupling_size_MHz": 3.06, "highest_NQR_line_MHz": 0.657}, "In": {"Vzz_1e21_V_per_m2": -12.5, "asymmetry": 0.0, "isotope": "115In", "quadrupole_coupling_size_MHz": 233, "highest_NQR_line_MHz": 38.9}, "Al": {"Vzz_1e21_V_per_m2": -2.42, "asymmetry": 0.0, "Vzz_axis": "along c", "isotope": "27Al", "quadrupole_coupling_size_MHz": 8.57, "highest_NQR_line_MHz": 2.57}}}, "structure": {"cell": {"a": 3.093, "c": 12.734}, "sites": [["Sc", "1a", 0, 0, 0], ["Sc", "2g", 0, 0, 0.3205], ["In", "1d", 0.5, 0.5, 0.5], ["Al", "2h", 0.5, 0.5, 0.1616]], "relaxed_in": "r²SCAN", "starting_structure": "a calculated one from the Alexandria database"}, "ground_state": {"method": "r²SCAN", "program": "dft", "energy_above_hull_meV_per_atom": 8, "magnetic_order": "antiferromagnetic", "kind_of_order_is_decided_in_this_method": false}, "notes_on_the_results": {"notes": ["By Löwdin's projections, Al's p orbital along the axis of Vzz holds 1.01 electrons, and the two across it 0.78 each on average. These counts move charge from anions to cations, so they compare only between sites with like neighbours, and to about 0.03 electron. In our tests such counts followed large changes of a gradient, but not always those of about 10%.", "At Sc1, Sc2 and In, a coarser mesh of k-points may change the gradient by up to a quarter, or by 0.04 × 10²¹ V/m² where it is small.", "The remaining notes are on the crystal's structure and ground state.", "The magnetic order is undecided, since the lowest states are too close to rank with confidence. DFT often gives a metal weak moments that the real one lacks, so this one's may not be real."]}, "run_times": {"this_property": ["r²SCAN single point with electric field gradients, 2 runs (12 atoms, spin-polarised): 12 s (484 k-points) and 23 s (900 k-points) on 16 vCPUs (AMD EPYC).", "r²SCAN single point (12 atoms, 392 k-points, spin-polarised): 20 s on 16 vCPUs (AMD EPYC).", "Together these used 15 vCPU-minutes."]}}